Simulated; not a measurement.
{"formula": "RbTl3Br8", "space_group": "C2/m", "property": "Bader charges", "method": {"name": "r²SCAN+rVV10, with Bader's analysis of the density", "program": "our DFT code", "known_error": "In our tests on over 100 crystals, our DFT code's and VASP's mean charges of an element differed by 0.01 e in the median, and by about 0.3 e at most, in perchlorates, where our DFT code's match a calculation with all the electrons."}, "notes": ["Sites are numbered by element in the order of the structure's list, and are given only where an element's atoms differ by 0.05 e or more.", "A Bader charge is not an oxidation state: in a salt it's usually smaller, and in an alloy it also counts how the atoms share the space.", "Our own script averages the atoms' charges, and gives any maximum of the density on a bond between two like atoms of a non-metal or metalloid to those atoms.", "The values leave out spin–orbit coupling.", "The remaining notes are on the crystal's structure and ground state.", "The gap of a halide in r²SCAN+rVV10 is typically 25 to 35% too narrow, by our tests."], "caution": "The crystal's structure or ground state is in some doubt; see the notes after the results.", "structure": {"cell": {"a": 10.537, "b": 7.891, "c": 11.009, "beta": 91.38}, "sites": [["Rb", "2a", 0, 0, 0], ["Tl", "2c", 0, 0, 0.5], ["Tl", "4i", 0.4308, 0, 0.7443], ["Br", "4i", 0.3152, 0, 0.5353], ["Br", "4i", 0.3242, 0, 0.9533], ["Br", "8j", 0.0778, 0.2336, 0.7461]], "relaxed_in": "r²SCAN+rVV10", "starting_structure": "a calculated one from the Alexandria database"}, "values": {"mean_charges_e": {"Rb": 0.87, "Tl": 0.97, "Br": -0.47}, "charges_of_unlike_sites_e": {"Tl1": 0.74, "Tl2": 1.09, "Br1": -0.44, "Br2": -0.47, "Br3": -0.5}, "mean_basin_volumes_Å3": {"Rb": 30.0, "Tl": 27.1, "Br": 39.9}}, "ground_state": {"method": "r²SCAN+rVV10", "program": "our DFT code", "energy_above_hull_meV_per_atom": 36, "magnetic_order": "none"}, "notes_on_the_results": {"notes": ["The basins leave out 6% of the cell, where the density is under 0.001 electrons per bohr³.", "The remaining notes are on the crystal's structure and ground state.", "The crystal's relaxation moved far from the starting structure."]}, "run_times": {"this_property": ["Our DFT code, r²SCAN+rVV10 single point with Bader charges (12 atoms, 96 k-points): 15 s on 16 vCPUs (Intel Xeon)."]}}